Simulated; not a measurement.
{"reaction": "LaPhCl2 → LaCl2 + Ph", "what": "Loss of Ph from dichloro(phenyl)lanthanum as a radical, in the gas", "ligands": {"Ph": "phenyl"}, "about": "Each species is calculated as one uncharged molecule in vacuum, in its lowest form found, whatever its form in a real solid, liquid or vapour. Molecules are chosen to fill series, and some have never been made.", "series": ["Loss of Ph from MPhCl2 as a radical, in the gas", "Loss of X from LaCl2X as a radical, in the gas", "Loss of Ph from LaPhZ2 as a radical, in the gas"], "method": {"program": "The DFT code, in Gaussian basis sets, with all electrons and scalar relativity (X2C).", "structures": "Shapes, conformers and spins were searched with the learned potential OrbMol-v2. The lowest few of each spin were then relaxed in PBE0-D3(BJ), which also gave the harmonic vibrations. That used x2c-TZVPPall on C and H, and the energies' basis on other atoms.", "energies": "Single points on those structures, each with a search for lower electronic states, in x2c-TZVPPall (quadruple zeta from K on) with added diffuse functions, and with no counterpoise correction. Open shells are unrestricted, and so is a singlet where that lowers it. Each species has the spin that is lowest in ωB97M-V, which is the main method. ωB97M(2) is a double hybrid. Its second-order term can fail badly for a partly filled d shell, above all in the first row.", "CCSD(T)": "On restricted Hartree–Fock orbitals, in x2c-TZVPPall, plus MP2's change on going to x2c-QZVPPall with added diffuse functions. Hf to Hg instead have cc-pwCVTZ-PP and cc-pwCVQZ-PP, with core potentials. The valence is correlated, with any shells just under it, and the rest is frozen. It isn't extrapolated to a complete basis.", "thermal_terms": "An ideal gas at 1 bar, of rigid rotors with PBE0-D3(BJ)'s unscaled harmonic vibrations. The entropy of modes under about 100 cm⁻¹ is damped by Grimme's formula. Only one conformer counts, so entropies and free energies of floppy molecules are rough. All the methods share these terms, and the spin–orbit shift.", "charges_and_bond_orders": "Intrinsic charges and spin populations come from the DFT code's own form of intrinsic atomic orbitals, and bond orders are Wiberg–Mayer indices in similar orbitals.", "spin_orbit_coupling": "Its shift is that of self-consistent two-component PBE0, in a triple-zeta basis with spin–orbit core potentials on heavy atoms. A light degenerate radical has its first-order lowering instead, and a free F, Cl or Br atom has its hydride's shift plus that lowering (an atom's from the DFT code's built-in PBE atom)."}, "check_against_measurements": "This reaction counts as unchecked, as the check had too few cases like it. On 30 measured transition metals' bond enthalpies (nearly all to F, Cl or methyl, and none of them to Zr or Hf), ωB97M-V is off by a mean of 18 kJ/mol (4.8%), and passes the marks that were set beforehand.", "check_of_the_search": "Of 139 random reactions that were searched again, with 2.5 times the effort and other random starts, 0 of 263 species and 2 of 32 saddles came out over 4 kJ/mol lower. The largest fall in a barrier was 41 kJ/mol (13%). The reaction enthalpies moved by a mean of 0.1 kJ/mol (0.04%). That leaves out 1 whose repeat hadn't ended.", "products_less_reactants": {"enthalpy_at_298_K_kJ_per_mol": {"ωB97M-V": 341.0, "PBE0-D3(BJ)": 321.0, "r²SCAN-D4": 309.0, "ωB97M(2)": 334.5, "CCSD(T)": 331.3}, "agreement": "The 5 values agree on its sign. They span 32 kJ/mol, or 9% of ωB97M-V's.", "its_parts_kJ_per_mol": {"ωB97M-V electronic energy": 346.1, "spin–orbit shift": 0.0, "PBE0-D3(BJ) zero-point energy": -3.3, "heating to 298 K": -1.9}, "PBE0-D3(BJ)_entropy_at_298_K_J_per_mol_K": 164, "ωB97M-V_Gibbs_energy_at_1_bar_kJ_per_mol": {"298 K": 292, "500 K": 256, "700 K": 220}, "D3(BJ)_dispersion's_part_of_PBE0's_value_kJ_per_mol": 8.8}, "the_broken_bond_in_PBE0-D3(BJ)": {"ligand": "Ph", "distances_Å": {"La–C": 2.398}, "bond_order": 0.82, "relaxed_force_constant_N_per_m": 157, "ligand's_intrinsic_charge_e": -0.3, "ligand's_Bader_charge_e": -0.58, "electronic_energy_to_part_the_unrelaxed_fragments_kJ_per_mol": 347, "their_relaxation_afterwards_kJ_per_mol": {"the rest": -2, "the ligand": -20}}, "ceilings_on_the_rate": {"method": "A rough ceiling, as no path was searched: the equilibrium constant, times the rate at which the two products would rejoin if every collision of hard spheres 5 Å across did so, and at most kT/h. A barrier to rejoining, a change of spin or the need to line up makes the real rate lower, perhaps by powers of ten. It's the forward rate alone, in the high-pressure limit, so a small molecule at a reactor's pressure can be far slower, and a surface far faster. The rates aren't checked against measurements, and an error of 10 kJ/mol changes one 8-fold at 300 °C. The methods share their entropies, whose error can be tenfold too, and isn't in the spread.", "200 °C": {"log10_of_the_rate_per_s": {"ωB97M-V": -19.1, "PBE0-D3(BJ)": -16.9, "r²SCAN-D4": -15.6, "ωB97M(2)": -18.4, "CCSD(T)": -18.0}, "spread_across_methods_in_powers_of_ten": 3.5, "in_ωB97M-V": {"set_by": "the products' parting", "ΔH_kJ_per_mol": 338, "log10_of_the_prefactor_of_exp(−ΔH/RT)_per_s": 18.3}}, "300 °C": {"log10_of_the_rate_per_s": {"ωB97M-V": -12.5, "PBE0-D3(BJ)": -10.7, "r²SCAN-D4": -9.6, "ωB97M(2)": -11.9, "CCSD(T)": -11.6}, "spread_across_methods_in_powers_of_ten": 2.9, "in_ωB97M-V": {"set_by": "the products' parting", "ΔH_kJ_per_mol": 337, "log10_of_the_prefactor_of_exp(−ΔH/RT)_per_s": 18.2}}, "400 °C": {"log10_of_the_rate_per_s": {"ωB97M-V": -7.8, "PBE0-D3(BJ)": -6.3, "r²SCAN-D4": -5.3, "ωB97M(2)": -7.3, "CCSD(T)": -7.1}, "spread_across_methods_in_powers_of_ten": 2.5, "in_ωB97M-V": {"set_by": "the products' parting", "ΔH_kJ_per_mol": 335, "log10_of_the_prefactor_of_exp(−ΔH/RT)_per_s": 18.2}}}, "species": [{"species": "LaPhCl2", "name": "dichloro(phenyl)lanthanum", "formula": "C6H5Cl2La", "spin": "singlet", "starts_relaxed": {"by the learned potential": 24, "by DFT, until clearly higher": 1}, "in_PBE0-D3(BJ)": {"bonds_to_the_centre": [{"ligand": "Ph", "count": 1, "distances_Å": {"La–C": 2.398}, "bond_order": 0.82, "relaxed_force_constant_N_per_m": 157, "ligand's_intrinsic_charge_e": -0.3}, {"ligand": "Cl", "count": 2, "distances_Å": {"La–Cl": 2.592}, "bond_order": 0.98, "relaxed_force_constant_N_per_m": 150, "ligand's_intrinsic_charge_e": -0.42}], "angles_degrees": {"C–La–Cl": [114], "Cl–La–Cl": [120]}, "centre's_charge_e": {"intrinsic": 1.15, "Bader": 2.03}, "dipole_moment_D": 4.7, "highest_filled_level_eV": -7.2, "orbital_gap_eV": 5.1, "zero_point_energy_kJ_per_mol": 238.1, "entropy_at_298_K_J_per_mol_K": 441, "strongest_harmonic_infrared_bands_[cm⁻¹,km/mol]": [[232, 50], [304, 81], [315, 137], [708, 59], [2906, 79]], "atoms_Å": "La 0.000 0.000 0.000; C 1.729 0.321 -3.225; C 2.017 -0.419 -4.361; C 1.565 -1.730 -4.484; C 0.822 -2.302 -3.467; C 0.549 -1.536 -2.339; C 0.981 -0.223 -2.177; H 2.095 1.340 -3.159; H 2.599 0.023 -5.162; H 1.794 -2.302 -5.375; H 0.464 -3.322 -3.552; H -0.052 -2.044 -1.558; Cl 1.734 0.175 1.919; Cl -2.111 1.503 0.034"}}, {"species": "LaCl2", "name": "lanthanum dichloride", "formula": "Cl2La", "spin": "doublet", "⟨S²⟩_in_ωB97M-V": 0.751, "starts_relaxed": {"by the learned potential": 8, "by DFT, until clearly higher": 3}, "in_PBE0-D3(BJ)": {"bonds_to_the_centre": [{"ligand": "Cl", "count": 2, "distances_Å": {"La–Cl": 2.543}, "bond_order": 1.11, "relaxed_force_constant_N_per_m": 169, "ligand's_intrinsic_charge_e": -0.36}], "angles_degrees": {"Cl–La–Cl": [116]}, "centre's_charge_e": {"intrinsic": 0.72, "Bader": 1.41}, "centre's_intrinsic_spin_population": 1.02, "dipole_moment_D": 4.86, "highest_filled_level_eV": -4.35, "orbital_gap_eV": 2.19, "zero_point_energy_kJ_per_mol": 4.2, "entropy_at_298_K_J_per_mol_K": 317, "strongest_harmonic_infrared_bands_[cm⁻¹,km/mol]": [[323, 160]], "atoms_Å": "La 0.000 0.000 0.000; Cl -2.368 -0.686 0.623; Cl 1.252 -1.591 -1.539"}}, {"species": "Ph", "name": "phenyl radical", "formula": "C6H5", "smiles": "[c]1ccccc1", "spin": "doublet", "⟨S²⟩_in_ωB97M-V": 0.759}], "run_times": ["search over shapes, conformers and spins, with the learned potential OrbMol-v2, 3 runs (3 to 14 atoms): 11 to 59 s each on 4 vCPUs (AMD EPYC).", "PBE0-D3(BJ) relaxations and vibrations, in the DFT code (14 atoms): 228 s on 8 vCPUs (AMD EPYC).", "single points in four functionals, with PBE0's charges and bond orders, in the DFT code (14 atoms): 224 s on 8 vCPUs (AMD EPYC).", "PBE0-D3(BJ) relaxations and vibrations, in the DFT code, 2 runs (3 to 11 atoms): 28 to 355 s each on 4 vCPUs (AMD EPYC).", "single points in four functionals, with PBE0's charges and bond orders, in the DFT code, 2 runs (3 to 11 atoms): 41 to 116 s each on 4 vCPUs (AMD EPYC).", "PBE0 single points without and with spin–orbit coupling, in the DFT code (14 atoms): 17 s on 8 vCPUs (AMD EPYC).", "CCSD(T) in a triple-zeta basis, and MP2 in a quadruple-zeta one, in the DFT code (14 atoms): 284 s on 32 vCPUs (AMD EPYC).", "PBE0 single points without and with spin–orbit coupling, in the DFT code, 2 runs (3 to 11 atoms): 17 to 23 s each on 4 vCPUs (AMD EPYC).", "CCSD(T) in a triple-zeta basis, and MP2 in a quadruple-zeta one, in the DFT code (3 atoms): 99 s on 8 vCPUs (AMD EPYC).", "CCSD(T) in a triple-zeta basis, and MP2 in a quadruple-zeta one, in the DFT code (11 atoms): 76 s on 16 vCPUs (AMD EPYC).", "PBE0-D3(BJ) single points of the two unrelaxed fragments, in the DFT code (3 atoms): 20 s on 4 vCPUs (AMD EPYC)."]}